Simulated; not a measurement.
{"formula": "Ho2O3", "space_group": "Ia-3", "property": "relaxed structure and formation energy", "method": {"name": "r²SCAN", "program": "our DFT code", "known_error": "On compounds of trivalent lanthanides with 4f in the core in our tests, it missed measured volumes by 1.5% and five formation enthalpies by 0.1 eV per atom on average. Its competing phases and elements may have used any of our builds. Put on one zero, their energies agreed within 0.13 meV per atom in nine of ten, but about one magnetic run in fifty ended in another state."}, "notes": ["A learned potential took the relaxation's first steps, and DFT finished it. No distortion of lower symmetry was looked for, except any that an order of spins or orbitals brings, so the crystal may be unstable against one.", "The hull is built from a list of measured and predicted phases of these elements, in the same method. Most of those were relaxed by a learned potential and then loosely by DFT, which in a few left the potential's cell as it was.", "A label such as Ho1 counts that element's sites, in the structure's order.", "Ho is calculated as trivalent, with its 4f electrons held in the core, so their moment and levels are left out. Its PAW file is pslibrary's, regenerated with an added f projector that was set by agreement with VASP.", "Holding 4f in the core leaves false steps in formation energy from one lanthanide to the next. In our tests against measurement, and relative to La₂O₃, the sesquioxides in plain r²SCAN are bound too weakly by 0.4 eV for each Pr, 0.25 for Nd and 0.1 for Sm, and too strongly by up to 0.1 for Tb to Er and 0.2 for Tm. Gd's and Lu's, with 4f in the valence, are 0.15 and 0.2 too weak on that scale. The steps are smaller in alloys. The energy above the hull mostly cancels these steps. A frozen 4f shell overstates the lanthanides' contraction. In our r²SCAN tests against measured cells, insulators' volumes were typically 2% too large with Pr or Nd and 1 to 2% too small with Dy to Tm, against 0.5% too large with Y, La or Lu.", "The gap in r²SCAN is usually too narrow, but the 4f levels that are left out, above all Pr's and Tb's, can really lie inside a wide gap, and make the real one narrower still."], "structure": {"cell": {"a": 10.526}, "sites": [["Ho", "8a", 0, 0, 0], ["Ho", "24d", 0.2827, 0, 0.25], ["O", "48e", 0.0984, 0.1411, 0.6297]], "relaxed_in": "r²SCAN", "before_relaxation": {"source": "a measured one from the Crystallography Open Database", "space_group": "Ia-3", "cell": {"a": 10.605}, "sites": [["Ho", "8a", 0, 0, 0], ["Ho", "24d", 0.282, 0, 0.25], ["O", "48e", 0.0984, 0.1408, 0.6298]]}}, "values": {"formation_energy_eV_per_atom": -3.945, "energy_above_hull_meV_per_atom": 0, "band_gap_eV": 4.54, "gap_is_direct": false, "least_direct_gap_eV": 4.56, "density_g_per_cm3": 8.61, "volume_Å3_per_atom": 14.58, "magnetic_order_without_4f_moments": "none", "dimensions_of_bonding": 3, "is_polar": false, "nearest_neighbours_Å": {"Ho–O": 2.23}, "neighbours": {"Ho1": "6 O at 2.27 Å [HoO₆ octahedron, angles 80 to 100°]", "Ho2": "6 O (2 at 2.23, 2 at 2.25 and 2 at 2.32 Å)", "O": "4 Ho at 2.23 to 2.32 Å"}, "shortest_distances_of_other_pairs_Å": {"Ho–Ho": 3.49}, "lowest_mixture_of_other_formulas": [{"formula": "Ho7O12", "space_group": "R-3", "share_of_atoms": 0.76, "formation_energy_eV_per_atom": -3.499, "structure_is_by_analogy": true}, {"formula": "HoO", "space_group": "P6_3/mmc", "share_of_atoms": 0.24, "formation_energy_eV_per_atom": -3.047, "structure_is_from": "the Materials Project"}], "energy_above_that_mixture_meV_per_atom": -555}, "measured": ["Measured at an unlisted temperature: a = 10.605 Å (Maslen et al., Acta Crystallographica B, 1996; COD 2101512). The relaxed volume is 2.2% smaller. In the measured cell, the relaxed fractional coordinates put every atom within 0.01 Å of its measured place.", "The measured enthalpy of formation is −3.904 ± 0.017 eV per atom, at 298 K, by combustion and solution calorimetry, taken here to be of the form with space group Ia-3 (assessed by Konings et al., Journal of Physical and Chemical Reference Data, 2014).", "The measured bulk modulus is 155 GPa, extrapolated to zero porosity, by sonic resonance, on a polycrystal (assessed by Munro, NISTIR 6853, 2002).", "The measured isotropic shear modulus is 65.5 GPa, extrapolated to zero porosity, at room temperature, by sonic resonance, on a polycrystal (quoted by Munro, NISTIR 6853, 2002).", "The measured isotropic Young's modulus is 175 GPa, extrapolated to zero porosity, by sonic resonance, on a polycrystal (assessed by Munro, NISTIR 6853, 2002).", "The measured isotropic Poisson's ratio is 0.29, extrapolated to zero porosity, at room temperature, by sonic resonance, on a polycrystal (quoted by Munro, NISTIR 6853, 2002).", "The measured heat capacity is 23 J/(K·mol of atoms), at 298 K (quoted by the CRC Handbook of Chemistry and Physics, 2000).", "The measured standard entropy is 31.28 J/(K·mol of atoms), at 298 K, from the low-temperature heat capacity (assessed by Konings et al., Journal of Physical and Chemical Reference Data, 2014).", "The measured highest Raman-active phonon that isn't an LO mode is 590 cm⁻¹, at room temperature, by Raman scattering, on a powder (Abrashev et al., Journal of Applied Physics, 2014).", "A measured enthalpy of formation is usually for about 298 K, and from the elements in their standard states. It includes zero-point motion and the heat that the compound and its elements take up from 0 K, which a calculated formation energy leaves out.", "Measured: band gap 5.42 eV.", "Measured: band gap 5.3 eV.", "Measured: density 8.36 g/cm³ (cubic).", "Measured: density 8.41 g/cm³.", "Measured: formation enthalpy -1882 kJ/mol, or -3.9011 eV/atom (298 K).", "Measured: formation enthalpy -1880.7 kJ/mol, or -3.8984 eV/atom (C-type, 298 K).", "Measured: formation enthalpy -1880.7 kJ/mol (C-type, 298 K).", "Measured: volume 14.91 Å³/atom (diffraction).", "Measured: volume 14.80 Å³/atom (diffraction)."], "notes_on_the_results": {"notes": ["Through its 6 O, each Ho shares edges with 6 Ho, and corners with 6 Ho (Ho–O–Ho 124 to 126°).", "The formation energy is relative to hcp Ho (taken without spin, though weak 5d moments would lower that metal by about 20 meV per atom in r²SCAN with 4f frozen) and O₂ molecules.", "Learned potentials relaxed some other structures of this formula and put them higher, and DFT didn't calculate them, so one may still be lower. The nearest are in space groups C2/m and P-3m1, and are estimated to lie about 30 and 50 meV per atom higher.", "The relaxed crystal is itself among the listed phases, one from the Materials Project, and the Materials Project or the COD lists a sample in its space group.", "No moments survive from a start with parallel spins.", "The band gap is indirect, from a point near k = (0.4, 0, 0) to Γ. At their nearest, the two edges' k-points lie 0.24 Å⁻¹ apart. The least direct gap lies at Γ. Here k is in the reciprocal axes of the conventional cell."]}, "run_times": {"relaxation_and_ground_state": ["The learned potential PET-OMat, first guess at the structure, which DFT may not use (40 atoms): 12 s on 4 vCPUs (Intel Xeon).", "Our DFT code, r²SCAN single point (40 atoms, 3×3×3 k-mesh, spin-polarised): 3 s on one H100 GPU.", "Our DFT code, r²SCAN single point (40 atoms, 4×4×4 k-mesh): 33 s on 4 vCPUs (Intel Xeon Platinum 8375C).", "Our DFT code, r²SCAN relaxation (40 atoms, 3×3×3 k-mesh, 6 steps): 47 s on 4 vCPUs (Intel Xeon Platinum 8259CL).", "Our DFT code, r²SCAN single point with band energies (40 atoms, 3×3×3 k-mesh, bands at 26 k-points): 44 s on 4 vCPUs (Intel Xeon 6975P-C).", "Our DFT code, r²SCAN single point with band energies (40 atoms, 3×3×3 k-mesh, bands at 12 k-points): 9 s on 16 vCPUs (Intel Xeon).", "Together these used 11 vCPU-minutes and 3 s of an H100."]}}